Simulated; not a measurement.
{"formula": "SrNiTi(PO4)3", "space_group": "R3", "property": "band gap and magnetic moments under pressure", "method": {"name": "r²SCAN+U (U = 2.4 eV on Ni and 1.4 eV on Ti), from cells of slightly less and more volume with the shape and atoms relaxed, at 0 K", "program": "dft", "known_error": "In our tests of r²SCAN on nine mostly stiff crystals without moments, the gap's dE/d ln V was on average 1.0 eV from the measured one and its dE/dP 7 meV per GPa, though a soft crystal's error per GPa can be many times that, and those tests say nothing of a magnet's slopes."}, "notes": ["The remaining notes are on the crystal's structure and ground state.", "In our tests on oxides of divalent Mn or Ni, the gap in r²SCAN with a U was mostly too narrow, by up to 1.8 eV.", "r²SCAN+U can choose the wrong magnetic order, or give one to a crystal that really has none."], "values": {"gap_slope_with_pressure_meV_per_GPa": 126, "gap_slope_with_log_volume_eV": -5.56, "least_direct_gap_slope_with_log_volume_eV": -5.58, "log_moment_slope_with_log_volume": 2.78, "hydrostatic_bulk_modulus_GPa": 44.1}, "structure": {"cell": {"a": 8.283, "c": 22.64}, "sites": [["Sr", "3a", 0, 0, 0], ["Sr", "3a", 0, 0, 0.4995], ["Ni", "3a", 0, 0, 0.1444], ["Ni", "3a", 0, 0, 0.6487], ["Ti", "3a", 0, 0, 0.346], ["Ti", "3a", 0, 0, 0.8505], ["P", "9b", 0.0065, 0.2933, 0.2475], ["P", "9b", 0.051, 0.6678, 0.4122], ["O", "9b", 0.0163, 0.8212, 0.0852], ["O", "9b", 0.0313, 0.2194, 0.1896], ["O", "9b", 0.0752, 0.8563, 0.694], ["O", "9b", 0.0773, 0.8641, 0.4014], ["O", "9b", 0.1541, 0.6871, 0.4708], ["O", "9b", 0.1626, 0.4731, 0.5753], ["O", "9b", 0.1805, 0.4503, 0.966], ["O", "9b", 0.202, 0.4619, 0.2598]], "relaxed_in": "r²SCAN+U (U = 2.4 eV on Ni and 1.4 eV on Ti)", "starting_structure": "a guess, made by putting other elements into a known structure and scaling its cell"}, "ground_state": {"method": "r²SCAN+U", "program": "dft", "energy_above_hull_meV_per_atom": 66, "band_gap_eV": 0.54, "magnetic_order": "ferromagnetic"}, "notes_on_the_results": {"notes": ["With 2% less and more volume (steps of 0.02 in ln V), and the shape and atoms relaxed, in the same magnetic order, the pressure changes by +0.90 and −0.86 GPa, which is a bulk modulus of 44.1 GPa. Each 1% of volume changes a by 0.50% and c by 0.00%.", "The r²SCAN+U gap changes by +112 meV when squeezed and by −110 meV when stretched, so dE/d ln V is −5.56 eV and dE/dP is 126.0 meV per GPa.", "The least direct gap changes by +113 meV when squeezed and by −110 meV when stretched, so its dE/d ln V is −5.58 eV and its dE/dP is 126.6 meV per GPa.", "The integral of the spin density's size, which is 0.11 μB per atom, changes by −5.95% when squeezed and by +5.15% when stretched, so d ln m/d ln V is 2.78. The net moment doesn't change.", "The remaining notes are on the crystal's structure and ground state.", "The crystal's relaxation began in space group R3c with 36 atoms in the primitive cell, and didn't keep that symmetry."]}, "run_times": {"this_property": ["r²SCAN+U relaxation in a fixed cell, 9 runs (72 atoms, 60 k-points, spin-polarised): from 6.8 min (4 steps) to 39 min (9 steps) on 16 vCPUs, summing to 2.6 h.", "r²SCAN+U single point, 3 runs (36 atoms, 108 k-points, spin-polarised): 82 to 92 s each on 16 vCPUs (AMD EPYC), summing to 4.4 min.", "r²SCAN+U single point with band energies, 3 runs (36 atoms, 108 k-points, bands at 53 k-points, spin-polarised): 1.8 to 6.3 min each on 16 vCPUs, summing to 13 min.", "Together these used 46 vCPU-hours."]}}